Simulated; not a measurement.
{"formula": "BaAg5", "space_group": "P6/mmm", "property": "plasma frequency and Fermi velocity", "method": {"name": "r²SCAN", "program": "The DFT code and BoltzTraP2 26.3.1", "known_error": "In our tests on 28 metals, its plasma frequencies missed the measured ones by 13% in the median and were mostly too high, most of all in the magnets Fe and FeSn, at 1.7 and 2.6 times the measured."}, "notes": ["BoltzTraP2 interpolated the bands from 2016 irreducible k-points. The sums over the Fermi surface are at 300 K, without spin–orbit coupling. The plasma frequency is Drude's, unscreened. All electrons are taken to have one mean free path λ, which isn't calculated. Correlations that make electrons heavier are left out."], "structure": {"cell": {"a": 5.869, "c": 4.569}, "sites": [["Ba", "1a", 0, 0, 0], ["Ag", "2c", "1/3", "2/3", 0], ["Ag", "3g", 0.5, 0, 0.5]], "relaxed_in": "r²SCAN", "starting_structure": "a measured one from the Crystallography Open Database"}, "values": {"plasma_frequency_eV": 5.13, "rms_fermi_velocity_1e5_m_per_s": 6.25, "resistivity_times_mean_free_path_1e-16_ohm_m2": 14.6, "lowest_plasma_frequency_eV": 3.94, "highest_plasma_frequency_eV": 6.93, "resistivity_times_mean_free_path_along_best_axis_1e-16_ohm_m2": 8.93, "resistivity_times_mean_free_path_along_worst_axis_1e-16_ohm_m2": 21.5}, "ground_state": {"method": "r²SCAN", "program": "dft", "energy_above_hull_meV_per_atom": 0, "magnetic_order": "none"}, "notes_on_the_results": {"notes": ["The plasma frequency is 3.94 eV in the ab plane and 6.93 along c, with a root mean square of 5.13.", "The resistivity times λ is 21.5 × 10⁻¹⁶ Ω m² in the ab plane and 8.93 along c, with a harmonic mean of 14.6."]}, "run_times": {"this_property": ["r²SCAN single point with band energies, 2 runs (6 atoms, 441 k-points): 6 s (bands at 60 k-points) and 9 s (bands at 128 k-points) on 4 vCPUs (AMD EPYC).", "r²SCAN single point with band energies, 8 runs (6 atoms, 441 k-points): from 5 s (bands at 320 k-points) to 25 s (bands at 1,008 k-points) on 16 vCPUs, summing to 95 s.", "BoltzTraP2, band interpolation and Boltzmann transport, 5 runs (6 atoms): from 10 s (3 bands, 128 irreducible k-points) to 51 s (4 bands, 2,016 irreducible k-points) on 4 vCPUs (AMD EPYC), summing to 97 s.", "Together these used 33 vCPU-minutes."]}}